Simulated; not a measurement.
{"formula": "BaCu4F12", "space_group": "Im-3m", "property": "relaxed structure and formation energy", "method": {"name": "r²SCAN", "program": "dft", "known_error": "On oxides and halides in our tests, it missed measured formation enthalpies by 0.07 eV per atom and volumes by 1% on average. Its competing phases and elements may have used any of our builds. Put on one zero, their energies agreed within 0.13 meV per atom in nine of ten, but about one magnetic run in fifty ended in another state."}, "notes": ["A learned potential took the relaxation's first steps, and DFT finished it. No distortion of lower symmetry was looked for, except any that an order of spins or orbitals brings, so the crystal may be unstable against one.", "The hull is built from a list of measured and predicted phases of these elements, in the same method. Most of those were relaxed by a learned potential and then loosely by DFT, which in a few left the potential's cell as it was.", "In our tests the cohesive energies of 22 transition metals missed by 0.4 eV per atom on average, and a compound carries its elements' errors in proportion.", "The formation energy is relative to bcc Ba, fcc Cu and F₂ molecules.", "Our list of phases has no other structure of this formula, so none was compared.", "Without a U, r²SCAN can turn an insulating oxide or halide with moments into a metal.", "r²SCAN can give a metal moments that are too large, or that the real one lacks, and can choose the wrong order."], "caution": "Some of these results are doubtful; see the notes after them.", "values": {"formation_energy_eV_per_atom": -2.163, "energy_above_hull_meV_per_atom": 50, "cohesive_energy_eV_per_atom": 3.82, "band_gap_eV": 0.0, "states_at_fermi_level_per_eV_per_atom": 0.1, "unenhanced_sommerfeld_coefficient_mJ_per_K2_per_mol_of_atoms": 0.23, "density_g_per_cm3": 4.39, "volume_Å3_per_atom": 13.79, "magnetic_order": "antiferromagnetic", "kind_of_order_is_decided_in_this_method": false, "net_moment_μB_per_formula_unit": 0.0, "dimensions_of_bonding": 3, "is_polar": false, "nearest_neighbours_Å": {"Cu–F": 1.94, "Ba–F": 2.7}, "neighbours": {"Ba": "12 F at 2.70 Å [BaF₁₂ cuboctahedron]", "Cu": "6 F at 1.94 Å [CuF₆ octahedron]", "F": "2 Cu at 1.94 Å (177° apart) and 1 Ba at 2.70 Å"}, "shortest_distances_of_other_pairs_Å": {"Ba–Cu": 3.36, "Cu–Cu": 3.88}, "lowest_mixture_of_other_formulas": [{"formula": "Ba2Cu3F12", "space_group": "P-1", "share_of_atoms": 0.5, "formation_energy_eV_per_atom": -2.672, "structure_is_by_analogy": true}, {"formula": "CuF2", "space_group": "P2_1/c", "share_of_atoms": 0.265, "formation_energy_eV_per_atom": -1.833, "structure_is_from": "the Materials Project"}, {"formula": "CuF3", "space_group": "R-3c", "share_of_atoms": 0.235, "formation_energy_eV_per_atom": -1.662, "structure_is_from": "our own calculations"}], "energy_above_that_mixture_meV_per_atom": 50}, "structure": {"cell": {"a": 7.769}, "sites": [["Ba", "2a", 0, 0, 0], ["Cu", "8c", 0.25, 0.25, 0.25], ["F", "24h", 0, 0.2459, 0.2459]], "relaxed_in": "r²SCAN", "before_relaxation": {"source": "a calculated one from the Alexandria database", "space_group": "Im-3m", "cell": {"a": 7.862}, "sites": [["Ba", "2a", 0, 0, 0], ["Cu", "8c", 0.25, 0.25, 0.25], ["F", "24h", 0, 0.2459, 0.2459]]}}, "notes_on_the_results": {"notes": ["The states at the Fermi level are averaged over about 0.1 eV. Its bands overlap so little that this average may be what gives it most of them, so they and the Sommerfeld coefficient are only rough.", "Through its 12 F, Ba shares faces with 8 Cu. Through its 6 F, Cu shares faces with 2 Ba, and corners with 6 Cu (Cu–F–Cu 177°).", "The relaxed crystal is itself among the listed phases, one from Alexandria.", "The magnetic order is in doubt, since the runs that ranked the orders may have filled the orbitals differently.", "In its magnetic order, a distortion strains the crystal by up to 2.3%, which is averaged out in the structure that is given. Before that averaging, Cu has 6 F (4 at 1.92 and 2 at 1.99 Å).", "Any gap is under 0.05 eV, as the valence and conduction bands touch or nearly do."]}, "run_times": {"relaxation_and_ground_state": ["The learned potential PET-MAD, first guess at the structure, which DFT may not use (17 atoms): 10 s on 4 vCPUs (AMD EPYC).", "r²SCAN single point, 8 runs: from 7 s (17 atoms, 5×5×5 k-mesh, light settings) to 28 s (34 atoms, 54 k-points, spin-polarised, light settings) on 4 vCPUs (AMD EPYC), summing to 2.0 min.", "r²SCAN single point, 4 runs (spin-polarised): from 11 s (17 atoms, 5×5×5 k-mesh, light settings) to 35 s (17 atoms, 864 k-points) on 16 vCPUs (AMD EPYC), summing to 77 s.", "r²SCAN relaxation, 4 runs (17 atoms, spin-polarised): from 11 s (6×6×6 k-mesh, 5 steps) to 45 s (864 k-points, 4 steps) on 16 vCPUs (AMD EPYC), summing to 1.8 min.", "r²SCAN single point with band energies, 3 runs (17 atoms, 864 k-points, spin-polarised): from 34 s (bands at 14 k-points) to 59 s (bands at 160 k-points) on 16 vCPUs (AMD EPYC), summing to 2.3 min.", "Together these used 93 vCPU-minutes."]}}